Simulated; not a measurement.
{"formula": "MgS2O7", "space_group": "P-1", "property": "surface energy and band edges", "of": {"face": "(0 1 0)", "termination": "half a plane of Mg, with O at 0.94 Å beneath it as cut"}, "method": {"name": "r²SCAN on a slab, with HSE06 for the band edges that are marked so", "program": "dft", "known_error": "In our tests on ten faces, ionisation energies were on average 0.4 eV off in HSE06 and 0.8 in r²SCAN, and up to 1.1 and 1.7 too low (MgO), and seven faces' affinities 0.3 and 0.4 eV off on average, and up to 0.9 and 1.2; the surface energy is untested."}, "notes": ["The band edges are the crystal's own, and leave out the face's states in the gap.", "The cut leaves half of one plane on each side, and a face that ends in a whole plane can have very different values.", "The cut breaks 7.4 Mg–O (2.04 to 2.06 Å) bonds per nm², for the two new faces together.", "The slab is bare and stoichiometric. A learned potential (PET-OMat) chose its cut and starting positions, from which r²SCAN relaxed it, with its middle held. A reconstruction may have been missed.", "The remaining notes are on the crystal's structure and ground state.", "The gap in r²SCAN is typically 20 to 30% too narrow, by our tests."], "caution": "Some of these results are doubtful; see the notes after them.", "structure": {"cell": {"a": 4.912, "b": 6.978, "c": 8.241, "alpha": 92.39, "beta": 94.72, "gamma": 105.92}, "sites": [["Mg", "1a", 0, 0, 0], ["Mg", "1h", 0.5, 0.5, 0.5], ["S", "2i", 0.0032, 0.6427, 0.2661], ["S", "2i", 0.3689, 0.7506, 0.811], ["O", "2i", 0.0885, 0.8072, 0.1643], ["O", "2i", 0.1597, 0.3208, 0.6034], ["O", "2i", 0.159, 0.8596, 0.8199], ["O", "2i", 0.2175, 0.5245, 0.8624], ["O", "2i", 0.2308, 0.5571, 0.3155], ["O", "2i", 0.3969, 0.1894, 0.0633], ["O", "2i", 0.4464, 0.7294, 0.6469]], "relaxed_in": "r²SCAN", "starting_structure": "a calculated one from the Materials Project", "slab": {"atoms": 120, "thickness_A": 20.1, "surface_cell": {"a": 8.24, "b": 9.82, "gamma": 94.7}}}, "values": {"surface_energy_J_per_m2": 0.5, "ionisation_energy_eV": 9.11, "electron_affinity_eV": 2.49, "ionisation_energy_hse06_eV": 10.02, "electron_affinity_hse06_eV": 2.15, "gap_at_face_eV": 5.75, "filled_surface_states_above_valence_top_eV": 0.68, "empty_surface_states_below_conduction_bottom_eV": 0.19, "tensile_surface_stress_averaged_over_directions_N_per_m": -0.1, "outer_atoms_move_out_from_slab_middle_A": {"Mg": -1.91}}, "ground_state": {"method": "r²SCAN", "program": "dft", "energy_above_hull_meV_per_atom": 0, "magnetic_order": "none"}, "notes_on_the_results": {"notes": ["Relaxing moves Mg atoms by up to 2.0 Å, so the values are of a face that has rearranged, and may no longer end as it was cut.", "The gap is wider than any in our tests, so the band edges may be off by more than in those."]}, "run_times": {"this_property": ["The learned potential PET-OMat, first guess at the structure, which DFT may not use (20 atoms): 14 s on 4 vCPUs (AMD EPYC).", "The learned potential PET-OMat, screening and relaxations of candidate slabs, 3 runs (at most 128 atoms): from 3.4 min (1 face) to 14 min (12 faces) on 16 vCPUs (AMD EPYC), summing to 22 min.", "r²SCAN relaxation in a fixed cell, 2 runs (cell with vacuum, 7 steps): 50 s (60 atoms, 6 k-points) and 64 s (40 atoms, 8 k-points) on 4 vCPUs.", "r²SCAN single point, 4 runs: from 9 s (20 atoms, 50 k-points) to 70 s (40 atoms, 10 k-points, cell with vacuum) on 4 vCPUs, summing to 2.5 min.", "r²SCAN relaxation in a fixed cell, 4 runs (cell with vacuum): from 30 s (80 atoms, 4 k-points, 7 steps) to 1.9 min (100 atoms, 6 k-points, 7 steps) on 16 vCPUs, summing to 4.3 min.", "r²SCAN single point, 6 runs (cell with vacuum): from 14 s (60 atoms, 10 k-points) to 65 s (120 atoms, 9 k-points) on 16 vCPUs, summing to 3.6 min.", "r²SCAN single point, 2 runs: 29 s (40 atoms, 36 k-points) and 82 s (80 atoms, 9 k-points, cell with vacuum) on 4 vCPUs.", "r²SCAN single point with band energies, 3 runs (cell with vacuum): from 63 s (60 atoms, 10 k-points, bands at 22 k-points) to 3.1 min (120 atoms, 9 k-points, bands at 17 k-points) on 16 vCPUs (Intel Xeon), summing to 5.3 min.", "r²SCAN single point with band energies, 2 runs (20 atoms, bands at 1 k-point): 11 s (24 k-points) and 18 s (30 k-points) on 4 vCPUs (Intel Xeon).", "HSE06 single point, 4 runs: from 15 s (20 atoms, 24 k-points) to 3.9 min (80 atoms, 4 k-points, cell with vacuum) on 16 vCPUs (Intel Xeon), summing to 7.2 min.", "Together these used 12 vCPU-hours.", "These runs were for 3 cuts of its faces together."]}}